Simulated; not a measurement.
{"formula": "Al4GeO8", "space_group": "C2/m", "property": "phonon spectrum", "method": {"name": "harmonic phonons by finite displacements in r²SCAN", "program": "The DFT code for the forces and phonopy 4.13 for the interpolation, with our own scripts for the force constants and sums", "known_error": "In our tests of r²SCAN on insulators without moments, the highest optical frequency at Γ, without any longitudinal shift, was typically 1.3% from the measured one (91 crystals) and the entropy at 298 K 1.2% (62), with nine in ten within about 6 and 4%, but one soft polar mode was 30% too low."}, "notes": ["The force constants are from frozen waves at 12 distinct wavevectors, on a superlattice that is at least 14 Å across.", "The LO–TO splitting is from Born charges and ε∞ found by perturbation theory with r²SCAN.", "The optical frequencies at Γ are without the shift of the longitudinal modes.", "The sums over the modes are given whether or not the crystal survives to each temperature, and leave out anharmonicity and thermal expansion.", "An instability between the calculated wavevectors could be missed, as could a weak one to a uniform strain.", "The Debye temperature is that of a Debye spectrum with the same mean frequency, and can lie far from the usual one, which rests on the sound waves.", "The dispersion's lines are in the reciprocal axes of the conventional cell, and run from Γ up to the wave that doubles the primitive cell. A point with * is interpolated, which is least sure for the lowest branches, and can make a real mode imaginary. At ζ = 0 the longitudinal modes have their shift for that direction.", "Wavevectors q are in the reciprocal axes of the conventional cell.", "The remaining notes are on the crystal's structure and ground state.", "The gap in r²SCAN is typically 20 to 30% too narrow, by our tests."], "structure": {"cell": {"a": 11.731, "b": 2.911, "c": 9.144, "beta": 124.61}, "sites": [["Al", "4i", 0.2396, 0, 0.6357], ["Al", "4i", 0.4622, 0, 0.2856], ["Ge", "2a", 0, 0, 0], ["O", "4i", 0.1072, 0, 0.69], ["O", "4i", 0.1651, 0, 0.2205], ["O", "4i", 0.3557, 0, 0.5403], ["O", "4i", 0.4386, 0, 0.0773]], "relaxed_in": "r²SCAN", "starting_structure": "a calculated one, made by putting other elements into a structure from the Materials Project or the Crystallography Open Database and relaxing it with the learned potential PET-OMat"}, "values": {"has_imaginary_modes": false, "highest_frequency_cm-1": 947, "optical_frequencies_at_gamma_cm-1": [174, 184, 205, 205, 263, 266, 276, 284, 312, 321, 338, 370, 374, 409, 416, 423, 441, 453, 459, 478, 497, 543, 574, 581, 604, 611, 661, 677, 743, 752, 774, 815, 818, 820, 820, 910], "highest_longitudinal_frequency_at_gamma_cm-1": 947, "frequencies_at_zone_boundary_cm-1": {"q = (1, 0, 0)": [91, 126, 152, 172, 179, 189, 218, 231, 256, 272, 273, 301, 321, 370, 372, 391, 400, 419, 421, 428, 437, 458, 521, 531, 537, 560, 592, 598, 616, 705, 706, 744, 787, 791, 818, 818, 820, 904, 911], "q = (1, 0, 1/2)": [96, 118, 140, 182, 189, 197, 203, 224, 229, 256, 276, 296, 360, 367, 376, 400, 410, 420, 426, 428, 441, 462, 486, 489, 572, 572, 604, 611, 614, 674, 689, 735, 775, 802, 819, 820, 856, 886, 917], "q = (0, 0, 1/2)": [99, 110, 114, 115, 199, 202, 205, 249, 260, 263, 277, 287, 336, 348, 374, 380, 414, 421, 423, 437, 455, 481, 496, 516, 556, 565, 568, 598, 616, 705, 721, 744, 781, 803, 807, 818, 820, 903, 919], "q = (1/2, 1/2, 0)": [178, 253, 258, 267, 268, 277, 286, 308, 309, 328, 333, 340, 352, 357, 386, 404, 429, 443, 462, 468, 488, 520, 525, 564, 569, 600, 614, 647, 653, 679, 706, 723, 764, 771, 774, 780, 817, 818, 840], "q = (1/2, 1/2, 1/2)": [180, 257, 261, 264, 267, 289, 298, 302, 310, 313, 329, 333, 348, 363, 385, 408, 434, 438, 467, 470, 493, 520, 523, 538, 581, 604, 617, 649, 652, 676, 702, 733, 766, 772, 774, 779, 802, 832, 834]}, "dispersion_cm-1": {"(ζ, 0, 0)": {"ζ = 0": [0, 0, 0, 174, 184, 205, 207, 263, 266, 276, 297, 315, 321, 338, 370, 384, 409, 416, 423, 441, 453, 459, 494, 526, 543, 581, 581, 604, 611, 677, 738, 743, 766, 815, 819, 819, 820, 899, 910], "ζ = 1/2*": [78, 84, 128, 149, 167, 188, 221, 250, 255, 276, 285, 303, 348, 354, 370, 371, 415, 418, 422, 439, 441, 470, 491, 524, 547, 555, 597, 599, 615, 688, 727, 745, 772, 802, 819, 821, 821, 900, 913], "ζ = 1": [91, 126, 152, 172, 179, 189, 218, 231, 256, 272, 273, 301, 321, 370, 372, 391, 400, 419, 421, 428, 437, 458, 521, 531, 537, 560, 592, 598, 616, 705, 706, 744, 787, 791, 818, 818, 820, 904, 911]}, "(0, ζ, 0)": {"ζ = 0": [0, 0, 0, 181, 184, 205, 205, 263, 266, 276, 284, 312, 321, 338, 372, 374, 409, 416, 423, 453, 459, 478, 497, 543, 548, 574, 581, 604, 661, 677, 692, 743, 752, 774, 815, 819, 820, 910, 947], "ζ = 1/2*": [177, 254, 257, 258, 267, 282, 290, 301, 316, 317, 338, 348, 351, 358, 387, 403, 431, 434, 458, 479, 488, 515, 526, 562, 572, 603, 617, 649, 651, 678, 699, 724, 766, 773, 775, 777, 816, 819, 839], "ζ = 1": [91, 126, 152, 172, 179, 189, 218, 231, 256, 272, 273, 301, 321, 370, 372, 391, 400, 419, 421, 428, 437, 458, 521, 531, 537, 560, 592, 598, 616, 705, 706, 744, 787, 791, 818, 818, 820, 904, 911]}, "(0, 0, ζ)": {"ζ = 0": [0, 0, 0, 174, 184, 205, 205, 263, 266, 276, 293, 318, 321, 338, 370, 404, 409, 416, 423, 441, 459, 463, 485, 512, 543, 578, 581, 604, 611, 677, 742, 743, 774, 806, 815, 819, 820, 910, 910], "ζ = 1/4*": [55, 55, 107, 150, 168, 196, 225, 262, 263, 277, 280, 293, 336, 351, 372, 373, 412, 422, 433, 439, 448, 477, 489, 515, 547, 564, 583, 600, 614, 687, 736, 743, 778, 801, 813, 819, 820, 905, 917], "ζ = 1/2": [99, 110, 114, 115, 199, 202, 205, 249, 260, 263, 277, 287, 336, 348, 374, 380, 414, 421, 423, 437, 455, 481, 496, 516, 556, 565, 568, 598, 616, 705, 721, 744, 781, 803, 807, 818, 820, 903, 919]}}, "density_of_states": {"bin_width_cm-1": 50, "percent_of_modes": [0, 1, 2, 4, 6, 11, 8, 7, 10, 8, 7, 5, 4, 5, 6, 7, 5, 4, 1]}, "mean_frequency_cm-1": 489, "mean_frequency_by_element_cm-1": {"Al": 453, "Ge": 289, "O": 531}, "debye_temperature_of_the_mean_frequency_K": 937, "widest_gap_cm-1": 0, "zero_point_energy_meV_per_atom": 90.9, "vibrational_free_energy_meV_per_atom": {"50 K": 91, "100 K": 90, "200 K": 86, "298 K": 77, "600 K": 18, "1000 K": -114}, "vibrational_entropy_J_per_K_mol_atoms": {"50 K": 0.2, "100 K": 1.5, "200 K": 6.4, "298 K": 11.8, "600 K": 25.4, "1000 K": 37.1}, "isochoric_heat_capacity_J_per_K_mol_atoms": {"50 K": 0.7, "100 K": 3.7, "200 K": 11.1, "298 K": 16.0, "600 K": 21.9, "1000 K": 23.8}, "isochoric_specific_heat_at_298_K_J_per_g_K": 0.675, "mean_on_site_force_constant_N_per_m": {"Al": 390, "Ge": 456, "O": 307}, "rms_displacement_along_one_axis_at_298_K_Å": {"Al": 0.057, "Ge": 0.053, "O": 0.065}, "rms_displacement_along_one_axis_at_0_K_Å": {"Al": 0.042, "Ge": 0.032, "O": 0.05}, "rms_displacement_by_axis_at_298_K_Å": {"Al": {"a": 0.059, "b": 0.054, "c": 0.058}, "Ge": {"a": 0.062, "b": 0.049, "c": 0.053}, "O": {"a": 0.067, "b": 0.06, "c": 0.066}}}, "ground_state": {"method": "r²SCAN", "program": "dft", "energy_above_hull_meV_per_atom": 16, "magnetic_order": "none"}, "notes_on_the_results": {"notes": ["The zone's boundary is listed only where a wave doubles the cell. The softest mode there has 46% of its kinetic energy on O, 43% on Ge and 11% on Al. Ge moves furthest.", "The spectrum has no gap wider than 6 cm⁻¹."]}, "run_times": {"this_property": ["r²SCAN single point, 29 runs (13 atoms, 96 k-points): 11 to 37 s each on 4 vCPUs, summing to 8.2 min.", "r²SCAN single point, 174 runs: from 7 s (26 atoms, 48 k-points) to 65 s (78 atoms, 16 k-points) on 16 vCPUs, summing to 48 min.", "r²SCAN DFPT permittivity and Born charges with their ground state (13 atoms, 80 k-points, further k-points of its own for the field's response): 10 s on 16 vCPUs (AMD EPYC).", "phonopy, phonon spectrum and thermal properties from given force constants (13 atoms): 22 s on 4 vCPUs (Intel Xeon).", "phonopy, phonon density of states from given force constants (13 atoms): 11 s on 4 vCPUs (Intel Xeon).", "phonopy, phonon dispersion from given force constants (13 atoms): 2 s on 4 vCPUs (Intel Xeon).", "Together these used 14 vCPU-hours."]}}